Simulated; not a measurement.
{"formula": "TiNbSe4", "space_group": "C2/m", "property": "orbital make-up of the electronic states", "method": {"name": "r²SCAN+rVV10, with Löwdin's projections of the states", "program": "our DFT code", "known_error": "In our tests on 61 crystals, our DFT code and VASP agreed within 0.05 eV on a centre and 1 point on a share nine times in ten, but another choice of orbitals often changes a share by 10 to 60% of itself, and typically moves a centre by 0.1 eV, or by 0.3 for an early metal's d and 0.7 for a metal's p."}, "notes": ["Our DFT code projects the states on free atoms' orbitals, made orthogonal by Löwdin's method, and our own script averages over energy, so counts and shares are approximate.", "A shell's centre is the mean energy of the middle 80% of its filled states, over all its element's atoms, and its marks are the means around their 10% and 90% points. Its count includes its share of the bonds, so a formally empty shell has one too.", "Energies are from the Fermi level, and states are counted down to −17 eV. A shell may have gaps between its marks, so its centre is a mean and needn't be a level. Weight in a distant band can pull a mark far out, and the centre too.", "Densities of states are of both spins, and are converged to about 5%, except beside narrow peaks and in dips. Those at the Fermi level are averaged over about 0.1 eV, so beside a steep edge they take in its tail.", "The rest of the states lies in shells that aren't named, such as most elements' outer s, or in no orbital, as between the atoms. Most metals' empty p shells aren't projected on, so their neighbours' counts and shares take in part of that weight.", "These states are calculated without spin–orbit coupling, which would split Se 4p."], "values": {"filled_shells": {"Ti 3d": {"electrons_per_atom": 2.7, "centre_eV": -2.96, "lower_mark_eV": null, "upper_mark_eV": -0.7}, "Nb 4d": {"electrons_per_atom": 4.0, "centre_eV": null, "lower_mark_eV": null, "upper_mark_eV": -0.7}, "Se 4p": {"electrons_per_atom": 4.4, "centre_eV": -3.32, "lower_mark_eV": -5.1, "upper_mark_eV": -1.5}}, "states_at_the_fermi_level_per_eV_per_atom": 0.42, "mean_states_per_eV_per_atom_in_ranges_from_the_fermi_level": {"−1.5 to 0 eV": 0.31, "−0.3 to 0 eV": 0.41, "0 to 0.3 eV": 0.55, "0 to 1.5 eV": 0.8}, "shares_at_the_fermi_level_percent": {"Nb 4d": 41, "Ti 3d": 29, "Se 4p": 25, "the rest": 4}, "states_at_the_fermi_level_per_eV_per_atom_of_its_element": {"Ti 3d": 0.74, "Nb 4d": 1.04, "Se 4p": 0.16}}, "structure": {"cell": {"a": 13.8, "b": 3.51, "c": 6.097, "beta": 116.4}, "sites": [["Ti", "2a", 0, 0, 0], ["Nb", "2d", 0, 0.5, 0.5], ["Se", "4i", 0.1296, 0, 0.4584], ["Se", "4i", 0.3729, 0, 0.0352]], "relaxed_in": "r²SCAN+rVV10", "starting_structure": "a calculated one from the Alexandria database"}, "ground_state": {"method": "r²SCAN+rVV10", "program": "our DFT code", "energy_above_hull_meV_per_atom": 28, "magnetic_order": "none"}, "notes_on_the_results": {"notes": ["Part of Nb 4d lies far down, among the s bands, which pull its lower mark down to −8.7 eV, and can pull its centre too, which comes out at −3.45 eV, so neither is given as a value.", "Part of Ti 3d lies far down, among the s bands, which pull its lower mark down to −7.1 eV, so that isn't given as a value.", "Within 1.5 eV of the Fermi level the density of states, per eV and atom and averaged over about 0.1 eV, is highest (1.80) at +1.45 eV. Within 1.5 eV of the Fermi level it is lowest (0.18) at −0.70 eV."]}, "run_times": {"this_property": ["Our DFT code, r²SCAN+rVV10 single point with density of states (6 atoms, 847 k-points, 4,332-point k-mesh for the density of states): 40 s on 16 vCPUs (AMD EPYC)."]}}